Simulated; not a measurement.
{"formula": "SrYAuS3", "space_group": "Cmcm", "property": "orbital make-up of the electronic states", "method": {"name": "r²SCAN, with Löwdin's projections of the states", "program": "our DFT code", "known_error": "In our tests on 61 crystals, our DFT code and VASP agreed within 0.05 eV on a centre and 1 point on a share nine times in ten, but another choice of orbitals often changes a share by 10 to 60% of itself, and typically moves a centre by 0.1 eV, or by 0.3 for an early metal's d and 0.7 for a metal's p."}, "notes": ["Our DFT code projects the states on free atoms' orbitals, made orthogonal by Löwdin's method, and our own script averages over energy, so counts and shares are approximate.", "A shell's centre is the mean energy of the middle 80% of its filled states, over all its element's atoms, and its marks are the means around their 10% and 90% points. Its count includes its share of the bonds, so a formally empty shell has one too.", "Energies are from the valence-band top, and states are counted down to −12 eV, or −17 for Y 4d and S 3p. A shell may have gaps between its marks, so its centre is a mean and needn't be a level. Weight in a distant band can pull a mark far out, and the centre too.", "The shares of the highest filled and the lowest empty state are means over any states that are degenerate with them. Those within 0.3 eV can differ, since a flatter band nearby can outweigh that state.", "The rest of the states lies in shells that aren't named, such as most elements' outer s, or in no orbital, as between the atoms. At the lowest empty state it is so large that the named shells are a poor description. Most metals' empty p shells aren't projected on, so their neighbours' counts and shares take in part of that weight.", "The empty d shell of Sr is projected on for the shares, and not for the counts.", "The d shells of Sr and Y are wide enough to take in part of the neighbours' states, so their weight in the filled states can be too high.", "These states are calculated without spin–orbit coupling, which would split Au 5d.", "The remaining notes are on the crystal's structure and ground state.", "The gap in r²SCAN is typically 20 to 30% too narrow, by our tests."], "structure": {"cell": {"a": 4.013, "b": 13.273, "c": 10.311}, "sites": [["Sr", "4c", 0, 0.2484, 0.25], ["Y", "4a", 0, 0, 0], ["Au", "4c", 0, 0.5347, 0.25], ["S", "4c", 0, 0.9135, 0.25], ["S", "8f", 0, 0.3597, 0.5542]], "relaxed_in": "r²SCAN", "starting_structure": "a calculated one from the Open Quantum Materials Database"}, "values": {"filled_shells": {"Y 4d": {"electrons_per_atom": 1.9, "centre_eV": null, "lower_mark_eV": null, "upper_mark_eV": -1.1}, "Au 5d": {"electrons_per_atom": 9.6, "centre_eV": -3.84, "lower_mark_eV": -5.1, "upper_mark_eV": -1.1}, "S 3p": {"electrons_per_atom": 4.9, "centre_eV": -2.67, "lower_mark_eV": -5.0, "upper_mark_eV": -0.7}}, "shares_within_0.3_eV_of_the_valence_band_top_percent": {"S 3p": 70, "Au 5d": 23, "Sr 4d": 3, "Y 4d": 2, "the rest": 2}, "shares_within_0.3_eV_of_the_conduction_band_bottom_percent": {"Y 4d": 54, "Sr 4d": 17, "S 3p": 10, "Au 5d": 3, "the rest": 16}, "shares_of_the_highest_filled_state_percent": {"S 3p": 75, "Au 5d": 21, "Sr 4d": 3, "the rest": 1}, "shares_of_the_lowest_empty_state_percent": {"S 3p": 21, "Y 4d": 10, "the rest": 69}}, "ground_state": {"method": "r²SCAN", "program": "our DFT code", "energy_above_hull_meV_per_atom": 90, "magnetic_order": "none"}, "notes_on_the_results": {"notes": ["Part of Y 4d lies far down, among the s bands, which pull its lower mark down to −11.4 eV, and can pull its centre too, which comes out at −3.64 eV, so neither is given as a value."]}, "run_times": {"this_property": ["Our DFT code, r²SCAN single point with density of states, 2 runs (12 atoms, 147 k-points, 1,350-point k-mesh for the density of states): 29 to 35 s each on 16 vCPUs (AMD EPYC).", "Of these, the runs added for the analysis of the shells (methods run: r²SCAN) used 7.7 vCPU-minutes.", "Of these, the runs added for the analysis of the band edges (methods run: r²SCAN) used 9.3 vCPU-minutes.", "A calculation may also rest on runs that weren't added for it."]}}